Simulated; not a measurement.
{"formula": "C24H28B2N16O2Sr", "space_group": "P-1", "property": "refractive index and optical absorption", "method": {"name": "r²SCAN+rVV10 by independent particles, moved to HSE06's gap, without excitons, local fields, phonons or spin–orbit coupling", "program": "dft", "known_error": "In our tests on 54 crystals with direct gaps over 1.2 eV, it missed the refractive index measured below the gap by 3% on average, while Abbe numbers were about a quarter too high, and absorption near the edge was often only half the measured."}, "notes": ["Local fields would lower the index and the absorption most for light polarised perpendicular to its chains.", "Coordinates of k are in the reciprocal axes of the conventional cell.", "The remaining notes are on the crystal's structure and ground state.", "The gap in r²SCAN+rVV10 is typically 20 to 30% too narrow, by our tests."], "values": {"refractive_index_at_long_wavelengths": 1.66, "electronic_permittivity": 2.76, "refractive_index_at_589_nm": 1.69, "refractive_index_at_589_nm_by_polarisation": {"at 25° from a": 1.67, "at 65° from a": 1.68, "at 35° from c": 1.72}, "birefringence_at_long_wavelengths": 0.043, "birefringence_at_589_nm": 0.047, "abbe_number": 35, "onset_of_direct_absorption_at_1_per_μm_eV": 5.54, "onset_above_band_gap_eV": 0.04, "onset_of_direct_absorption_at_10_per_μm_eV": 5.68, "direct_absorption_at_589_nm_per_μm": 0, "efficiency_of_an_ideal_solar_cell_0.5_μm_thick_by_direct_absorption_percent": 0.0}, "structure": {"cell": {"a": 9.209, "b": 9.672, "c": 10.364, "alpha": 94.91, "beta": 106.8, "gamma": 117.22}, "sites": [["Sr", "1a", 0, 0, 0], ["B", "2i", 0.2636, 0.6243, 0.3579], ["C", "2i", 0.0159, 0.187, 0.327], ["C", "2i", 0.0522, 0.4477, 0.803], ["C", "2i", 0.0621, 0.3401, 0.3863], ["C", "2i", 0.1195, 0.3673, 0.8787], ["C", "2i", 0.1598, 0.7908, 0.2148], ["C", "2i", 0.2123, 0.3463, 0.256], ["C", "2i", 0.3043, 0.2383, 0.6727], ["C", "2i", 0.3252, 0.8507, 0.5573], ["C", "2i", 0.3664, 0.6595, 0.6255], ["C", "2i", 0.3885, 0.8847, 0.6997], ["C", "2i", 0.4034, 0.2645, 0.5913], ["C", "2i", 0.4357, 0.6942, 0.1922], ["O", "2i", 0.3095, 0.1639, 0.0235], ["N", "2i", 0.0148, 0.7827, 0.1327], ["N", "2i", 0.1112, 0.1918, 0.2453], ["N", "2i", 0.1275, 0.6541, 0.2567], ["N", "2i", 0.1886, 0.4422, 0.3407], ["N", "2i", 0.3097, 0.7051, 0.5097], ["N", "2i", 0.4066, 0.2644, 0.8084], ["N", "2i", 0.4142, 0.7642, 0.7417], ["N", "2i", 0.4298, 0.6929, 0.3215], ["H", "2i", 0.0164, 0.3842, 0.4556], ["H", "2i", 0.0796, 0.9251, 0.6626], ["H", "2i", 0.1163, 0.5663, 0.787], ["H", "2i", 0.1676, 0.2039, 0.6424], ["H", "2i", 0.2549, 0.406, 0.9383], ["H", "2i", 0.3028, 0.392, 0.2027], ["H", "2i", 0.2908, 0.8934, 0.2461], ["H", "2i", 0.2881, 0.9151, 0.4873], ["H", "2i", 0.3222, 0.6638, 0.1016], ["H", "2i", 0.346, 0.2042, 0.9465], ["H", "2i", 0.3702, 0.5492, 0.6205], ["H", "2i", 0.3698, 0.2554, 0.4811], ["H", "2i", 0.4188, 0.1963, 0.1036], ["H", "2i", 0.4128, 0.9857, 0.7738]], "relaxed_in": "r²SCAN+rVV10", "starting_structure": "a measured one from the Crystallography Open Database"}, "ground_state": {"method": "r²SCAN+rVV10", "program": "dft", "energy_above_hull_meV_per_atom": 175, "magnetic_order": "none"}, "notes_on_the_results": {"notes": ["Every transition is moved up by 0.88 eV, which makes the least direct gap 5.53 eV, as in HSE06. The band gap in HSE06 is 5.50 eV, and without phonons nothing is absorbed between the two.", "The transition across r²SCAN+rVV10's least direct gap, at a point near k = (0.02, 0.45, 0.17), is weak: its Kane energy 2|p|²/m is 0.10 eV, as a mean over polarisations. The first transition at that point whose mean Kane energy is 1 eV or more lies 0.51 eV higher.", "Some polarisation reaches 1 per μm at 5.53 eV, and at 5.65 eV all of them do, a spread of 0.13 eV. The first polarisation lies at 16° from b and the last at 36° from c, 86° apart.", "Up to 13 eV, the mean ε₂, smoothed, has peaks of 2.5 at 6.0 eV and 3.7 at 7.3 eV.", "The onsets share the error of HSE06's gap. In our tests on crystals other than halides to which it gave 4 to 6 eV, HSE06 missed 14 measured band gaps by 0.4 eV on average, nearly always too narrow, and 28 edges of absorption by as much, either way."]}, "run_times": {"this_property": ["HSE06 single point with band energies (73 atoms, 8 k-points, bands at 7 k-points): 47 s on 32 vCPUs (AMD EPYC).", "r²SCAN+rVV10 single point with independent-particle optics, 2 runs (73 atoms, 3×3×3 k-mesh): 56 s (1 k-point for the optics, 126 empty bands) and 19 min (186 empty bands) on 16 vCPUs (AMD EPYC).", "Together these used 5.7 vCPU-hours."]}}